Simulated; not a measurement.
{"formula": "Tl5Ce2F12", "space_group": "C2/m", "property": "magnetic ordering temperature, exchange couplings and magnons", "method": {"name": "r²SCAN linear response, with a classical Monte Carlo", "program": "The DFT code and UppASD 6.0.2", "known_error": "Our tests had too few crystals with such spins to give its error, but a weak ferromagnet's temperature can be over ten times too high."}, "notes": ["These values belong to the calculated collinear order, which may well not be the real one, and another order would have others.", "The spins are turned slightly, with all the electrons free to relax, and the energy is mapped on E = −Σ J e·e over pairs of unit vectors, so a positive J favours parallel spins.", "The response is on a k-mesh of 252 points, with 202 empty bands and a smearing of 0.1 eV.", "The response leaves out the U with which the crystal was relaxed.", "The Curie–Weiss temperature is much rougher than an ordering temperature, and can have the wrong sign where couplings compete.", "The remaining notes are on the crystal's structure and ground state.", "r²SCAN+U can choose the wrong magnetic order, or give one to a crystal that really has none."], "caution": "Some of these results are doubtful; see the notes after them.", "values": {"curie_temperature_K": null}, "structure": {"cell": {"a": 13.862, "b": 8.173, "c": 6.658, "beta": 93.23}, "sites": [["Tl", "2a", 0, 0, 0], ["Tl", "4i", 0.2393, 0, 0.4595], ["Tl", "4i", 0.3337, 0, 0.962], ["Ce", "4h", 0, 0.2543, 0.5], ["F", "4i", 0.0686, 0, 0.6299], ["F", "4i", 0.4465, 0, 0.6517], ["F", "8j", 0.1125, 0.1933, 0.2738], ["F", "8j", 0.1199, 0.3103, 0.7338]], "relaxed_in": "r²SCAN+U (U = 1 eV on Ce)", "starting_structure": "a calculated one from the Alexandria database"}, "ground_state": {"method": "r²SCAN+U", "program": "dft", "energy_above_hull_meV_per_atom": 26, "magnetic_order": "ferromagnetic", "kind_of_order_is_decided_in_this_method": false}, "notes_on_the_results": {"notes": ["Because of the f moments of Ce, none of the figures below is given as a value.", "An oxide or a halide without a gap is often a false metal, whose couplings can be far from the real crystal's.", "In this calculation it is a metal. Its spins are Ce 0.50 μB, with what they induce around them. Spin–orbit coupling is left out, and the functional describes the f moments of Ce badly, so what follows may be far from the truth.", "The chief couplings in meV, each with the first atom's number of such neighbours: Ce–Ce +1.30 (1 at 4.02 Å), +1.33 (1 at 4.16 Å).", "All of one atom's couplings add up to: Ce +2.62 meV. The model fades them out between 7 and 14 Å, and each sum is of the faded ones, though the chief couplings are given whole.", "This order isn't quite stable in the model, but cooling it in UppASD finds nothing that is lower by a thousandth of its energy.", "In a classical Monte Carlo (UppASD) it orders at 0.29 K, against 10 K in mean field. Its couplings of over a twentieth of the strongest join the spins only into chains. The Monte Carlo's figure then rests on what little holds the order together, and on the shape of the sample that was simulated, so it isn't given as a value. Whether and where the real crystal orders would also depend on quantum fluctuations and on the anisotropy, which is left out. The Curie–Weiss temperature is +10 K.", "Magnons, by UppASD's linear spin-wave theory without anisotropy: their band is 21 meV wide, and some spins twist almost freely, at least in one direction, so no stiffness is given for the long waves. The higher magnons would be broadened by the electrons' spin flips. The model holds these small moments at a fixed size, so its magnons may be far off.", "The remaining notes are on the crystal's structure and ground state.", "The magnetic order is undecided, since the lowest states are too close to rank with confidence.", "The crystal comes out as a metal with its U, which suits insulators: a U favours moments, and an order of charges or orbitals that would open a gap can be missed."]}, "run_times": {"this_property": ["r²SCAN single point (19 atoms, 48 k-points, spin-polarised, light settings): 15 s on 16 vCPUs (Intel Xeon).", "r²SCAN single point with exchange couplings (19 atoms, 252 k-points, spin-polarised): 20 min on 32 vCPUs (Intel Xeon).", "UppASD, classical Heisenberg Monte Carlo temperature scan with the model's ground state and spin waves (2 spins and 56 couplings per cell, supercells of some thousands of spins): 34 s on 16 vCPUs (AMD EPYC).", "Together these used 11 vCPU-hours."]}}